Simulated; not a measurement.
{"formula": "Ce2Cu5Zn2", "space_group": "R-3m", "property": "a calculation that gave no result", "of": {"calculation": "a calculation of field gradients", "settings": {"element": "Cu", "spin_orbit": false}}, "method": {"name": "a calculation of field gradients, for the crystal as relaxed in r²SCAN", "program": "dft"}, "notes": ["The remaining notes are on the crystal's structure and ground state.", "r²SCAN leaves the 4f electron of trivalent Ce at the Fermi level, which can make an insulator a metal. A partly filled 4f shell has several states in r²SCAN, and a calculation can end in one that is up to 0.1 eV per atom above the lowest.", "r²SCAN can give a metal moments that are too large, or that the real one lacks, and can choose the wrong order."], "caution": "The crystal's structure or ground state is in some doubt; see the notes after the results.", "structure": {"cell": {"a": 5.217, "c": 37.738}, "sites": [["Ce", "6c", 0, 0, 0.3475], ["Ce", "6c", 0, 0, 0.4452], ["Cu", "6c", 0, 0, 0.1119], ["Cu", "6c", 0, 0, 0.2228], ["Cu", "18h", 0.1649, 0.8351, 0.9421], ["Zn", "3a", 0, 0, 0], ["Zn", "9d", 0.5, 0, 0.5]], "relaxed_in": "r²SCAN", "starting_structure": "a calculated one from the Materials Project"}, "ground_state": {"method": "r²SCAN", "program": "dft", "energy_above_hull_meV_per_atom": 32, "magnetic_order": "ferrimagnetic", "kind_of_order_is_decided_in_this_method": false}, "notes_on_the_results": {"notes": ["The electrons settled in another state when they were calculated again.", "The remaining notes are on the crystal's structure and ground state.", "The magnetic order is undecided, since the lowest states are too close to rank with confidence.", "The magnetic order is in doubt, since the runs that ranked the orders may have filled the orbitals differently.", "A distortion to a lower symmetry strains the crystal by up to 0.3% and shifts atoms by up to 0.02 Å, which is averaged out in the structure that is given."]}, "run_times": {"this_calculation": ["r²SCAN single point with electric field gradients, with its SCF unconverged, 6 runs (36 atoms, spin-polarised): from 49 min to 2.5 h (both of those: 120 k-points) on 16 vCPUs (AMD EPYC), summing to 8.3 h.", "r²SCAN single point with electric field gradients, 3 runs (36 atoms, 200 k-points, spin-polarised): 90 min to 3.3 h each on 16 vCPUs (AMD EPYC), summing to 7.8 h.", "r²SCAN single point with electric field gradients, 3 runs (36 atoms, 120 k-points, spin-polarised): 2.1 to 2.3 h each on 32 vCPUs (Intel Xeon), summing to 6.6 h.", "Together these used 468 vCPU-hours."]}}